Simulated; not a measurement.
{"formula": "Ba6SbS2Cl3", "space_group": "C2/m", "property": "band gap", "method": {"name": "HSE06, without phonons or spin–orbit coupling, but for the values that name the coupling", "program": "dft", "known_error": "In our tests HSE06 closed several narrow gaps, of up to 0.3 eV, and an optical one of 0.75 eV. A zero can also be false where the real crystal has a lower symmetry."}, "notes": ["The calculation keeps the crystal's symmetry, so it could miss a gap that needs orbitals or charges to order, or atoms to pair."], "structure": {"cell": {"a": 7.998, "b": 13.857, "c": 7.838, "beta": 109.93}, "sites": [["Ba", "4i", 0.2682, 0, 0.7589], ["Ba", "8j", 0.245, 0.3256, 0.7595], ["Sb", "2a", 0, 0, 0], ["S", "4g", 0, 0.3332, 0], ["Cl", "2d", 0, 0.5, 0.5], ["Cl", "4h", 0, 0.1612, 0.5]], "relaxed_in": "r²SCAN+rVV10", "starting_structure": "a calculated one from the Alexandria database"}, "values": {"band_gap_eV": 0.0, "band_gap_with_spin_orbit_eV": 0.0}, "ground_state": {"method": "r²SCAN+rVV10", "program": "dft", "energy_above_hull_meV_per_atom": 38, "band_gap_eV": 0.0, "band_gap_with_spin_orbit_eV": 0.0, "magnetic_order": "none"}, "notes_on_the_results": {"notes": ["When HSE06 is made self-consistent with spin–orbit coupling, there is still no gap."]}, "run_times": {"this_property": ["HSE06 single point with band energies (12 atoms, 36 k-points, bands at 8 k-points): 34 s on 32 vCPUs (Intel Xeon).", "r²SCAN+SOC single point with band energies (12 atoms, 80 k-points, with a search for the band edges over many further k-points): 77 s on 16 vCPUs (Intel Xeon).", "HSE06+SOC single point with band energies (12 atoms, 36 k-points, bands at 3 k-points): 4.0 min on 32 vCPUs (Intel Xeon).", "r²SCAN single point (12 atoms, 3×3×3 k-mesh): 13 s on 4 vCPUs (Intel Xeon).", "r²SCAN single point (12 atoms, 240 k-points): 21 s on 16 vCPUs (Intel Xeon).", "r²SCAN single point with band energies (12 atoms, 5×5×5 k-mesh, bands at 189 k-points): 36 s on 16 vCPUs (Intel Xeon).", "Together these used 3.0 vCPU-hours."]}}